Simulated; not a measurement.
{"formula": "SrCaAuSn", "space_group": "F-43m", "property": "orbital make-up of the electronic states", "method": {"name": "r²SCAN, with Löwdin's projections of the states", "program": "our DFT code", "known_error": "In our tests on 61 crystals, our DFT code and VASP agreed within 0.05 eV on a centre and 1 point on a share nine times in ten, but another choice of orbitals often changes a share by 10 to 60% of itself, and typically moves a centre by 0.1 eV, or by 0.3 for an early metal's d and 0.7 for a metal's p."}, "notes": ["Our DFT code projects the states on free atoms' orbitals, made orthogonal by Löwdin's method, and our own script averages over energy, so counts and shares are approximate.", "A shell's centre is the mean energy of the middle 80% of its filled states, over all its element's atoms, and its marks are the means around their 10% and 90% points. Its count includes its share of the bonds, so a formally empty shell has one too.", "Energies are from the Fermi level, and states are counted down to −12 eV, or −17 for Sn 5s and Sn 5p. A shell may have gaps between its marks, so its centre is a mean and needn't be a level. Weight in a distant band can pull a mark far out, and the centre too.", "Densities of states are of both spins, and are converged to about 5%, except beside narrow peaks and in dips. Those at the Fermi level are averaged over about 0.1 eV, so beside a steep edge they take in its tail.", "The rest of the states lies in shells that aren't named, such as most elements' outer s, or in no orbital, as between the atoms. Most metals' empty p shells aren't projected on, so their neighbours' counts and shares take in part of that weight.", "The empty d shells of Sr and Ca are projected on for the shares, and not for the counts.", "The d shells of Sr and Ca are wide enough to take in part of the neighbours' states, so their weight at the Fermi level can be too high.", "These states are calculated without spin–orbit coupling, which would split Au 5d and Sn 5p."], "structure": {"cell": {"a": 7.671}, "sites": [["Sr", "4a", 0, 0, 0], ["Ca", "4b", 0.5, 0.5, 0.5], ["Au", "4c", 0.25, 0.25, 0.25], ["Sn", "4d", 0.75, 0.75, 0.75]], "relaxed_in": "r²SCAN", "starting_structure": "a calculated one from the Alexandria database"}, "values": {"filled_shells": {"Au 5d": {"electrons_per_atom": 9.9, "centre_eV": -3.96, "lower_mark_eV": -4.1, "upper_mark_eV": -3.7}, "Sn 5s": {"electrons_per_atom": 1.7, "centre_eV": -6.83, "lower_mark_eV": -7.3, "upper_mark_eV": -4.4}, "Sn 5p": {"electrons_per_atom": 4.0, "centre_eV": -1.19, "lower_mark_eV": -3.7, "upper_mark_eV": -0.3}}, "states_at_the_fermi_level_per_eV_per_atom": 0.55, "mean_states_per_eV_per_atom_in_ranges_from_the_fermi_level": {"−1.5 to 0 eV": 0.7, "−0.3 to 0 eV": 0.55, "0 to 0.3 eV": 0.47, "0 to 1.5 eV": 0.25}, "shares_at_the_fermi_level_percent": {"Sn 5p": 50, "Sr 4d": 17, "Ca 3d": 15, "Au 5d": 5, "Sn 5s": 1, "the rest": 12}, "states_at_the_fermi_level_per_eV_per_atom_of_its_element": {"Sr 4d": 0.37, "Ca 3d": 0.34, "Au 5d": 0.11, "Sn 5s": 0.014, "Sn 5p": 1.11}}, "ground_state": {"method": "r²SCAN", "program": "our DFT code", "energy_above_hull_meV_per_atom": 107, "magnetic_order": "none"}, "notes_on_the_results": {"notes": ["Within 1.5 eV of the Fermi level the density of states, per eV and atom and averaged over about 0.1 eV, is highest (0.97) at −1.10 eV. It stays above half of that from −1.38 to +0.13 eV. Within 1.5 eV of the Fermi level it is lowest (0.007) at +1.05 eV."]}, "run_times": {"this_property": ["Our DFT code, r²SCAN single point with density of states, 2 runs (4 atoms, 8×8×8 k-mesh, 15×15×15 k-mesh for the density of states): 22 to 32 s each on 4 vCPUs.", "Of these, the runs added for the analysis of the shells (methods run: r²SCAN) used 2.1 vCPU-minutes.", "Of these, the runs added for the analysis of the Fermi level (methods run: r²SCAN) used 88 vCPU-seconds.", "A calculation may also rest on runs that weren't added for it."]}}